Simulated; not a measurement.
{"formula": "Ge7F16", "space_group": "Cc", "property": "surface energy and band edges", "of": {"face": "(1 1 0)", "terminations": ["F, with F at 0.22 Å, GeF at 0.43 Å and 2 F at 0.78 Å beneath it as cut", "GeF, with F at 0.22 Å and 2 F at 0.32 Å beneath it as cut"]}, "method": {"name": "r²SCAN+rVV10 on a slab", "program": "dft"}, "notes": ["The cut parts a slightly buckled plane of atoms, and a face that ends in the whole plane can have very different values.", "The cut breaks 4.1 Ge–F (1.79 to 1.97 Å) bonds per nm², for the two new faces together.", "The slab's two sides differ, so its energy and stress are their means, and any pair of numbers is in the order of the terminations.", "The slab is bare and stoichiometric. A learned potential (PET-OMat) chose its cut.", "The remaining notes are on the crystal's structure and ground state.", "The gap of a halide in r²SCAN+rVV10 is typically 25 to 35% too narrow, by our tests."], "caution": "Some of these results are doubtful; see the notes after them.", "values": {"mean_surface_energy_J_per_m2": null, "ionisation_energy_eV": null, "electron_affinity_eV": null}, "structure": {"cell": {"a": 17.753, "b": 7.405, "c": 10.041, "beta": 89.93}, "sites": [["Ge", "4a", 0, 0.0583, 0], ["Ge", "4a", 0.0712, 0.4144, 0.6649], ["Ge", "4a", 0.1373, 0.1462, 0.2889], ["Ge", "4a", 0.2181, 0.3239, 0.95], ["Ge", "4a", 0.282, 0.1679, 0.5973], ["Ge", "4a", 0.3529, 0.3911, 0.2349], ["Ge", "4a", 0.4257, 0.0692, 0.8897], ["F", "4a", 0.0624, 0.1428, 0.4365], ["F", "4a", 0.069, 0.3287, 0.2165], ["F", "4a", 0.0784, 0.0234, 0.7126], ["F", "4a", 0.138, 0.4568, 0.9039], ["F", "4a", 0.1598, 0.143, 0.0077], ["F", "4a", 0.2186, 0.4269, 0.1117], ["F", "4a", 0.2189, 0.2257, 0.7831], ["F", "4a", 0.2802, 0.4941, 0.3898], ["F", "4a", 0.3004, 0.1954, 0.9901], ["F", "4a", 0.338, 0.023, 0.7026], ["F", "4a", 0.3481, 0.3659, 0.6574], ["F", "4a", 0.3734, 0.136, 0.4486], ["F", "4a", 0.4312, 0.4956, 0.3457], ["F", "4a", 0.4464, 0.3779, 0.0875], ["F", "4a", 0.4896, 0.1147, 0.292], ["F", "4a", 0.4931, 0.0079, 0.0452]], "relaxed_in": "r²SCAN+rVV10", "starting_structure": "a calculated one from the Materials Project", "slab": {"atoms": 138, "thickness_A": 20.5, "surface_cell": {"a": 9.62, "b": 10.04, "gamma": 89.9}}}, "ground_state": {"method": "r²SCAN+rVV10", "program": "dft", "energy_above_hull_meV_per_atom": 9, "magnetic_order": "none"}, "notes_on_the_results": {"notes": ["As cut, the slab has an electric field inside, from a polar cut or from charge that passes between its sides, and it wasn't relaxed. Another termination of this face needn't have one. Such a field tilts a slab's levels, and makes its energy depend on its thickness. So its figures are unreliable, and none is given as a value."], "on_the_method": {"known_error": "None applies, since it gives no value."}}, "run_times": {"this_property": ["The learned potential PET-OMat, first guess at the structure, which DFT may not use (46 atoms): 18 s on 4 vCPUs (AMD EPYC).", "The learned potential PET-OMat, screening and relaxations of candidate slabs, 6 runs: from 2.1 min (at most 128 atoms, 1 face) to 11 min (at most 200 atoms, 8 faces) on 16 vCPUs, summing to 33 min.", "r²SCAN+rVV10 single point, 31 runs: from 13 s (46 atoms, 3×3×3 k-mesh) to 22 min (138 atoms, 48 k-points, cell with vacuum) on 16 vCPUs, summing to 2.3 h.", "r²SCAN+rVV10 relaxation in a fixed cell, 2 runs (6 k-points, cell with vacuum): 3.0 min (92 atoms, 12 steps) and 9.7 min (138 atoms, 20 steps) on 16 vCPUs (AMD EPYC).", "r²SCAN+rVV10 single point with band energies, 2 runs: 10 s (46 atoms, 12 k-points, bands at 1 k-point) and 5.4 min (138 atoms, 6 k-points, bands at 17 k-points, cell with vacuum) on 16 vCPUs (AMD EPYC).", "HSE06 single point with band energies (46 atoms, 12 k-points, bands at 1 k-point): 43 s on 32 vCPUs (AMD EPYC).", "Together these used 51 vCPU-hours.", "These runs were for 11 cuts of its faces together."]}}